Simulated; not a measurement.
{"formula": "Eu(H2PO4)2", "space_group": "P1", "property": "orbital make-up of the electronic states", "method": {"name": "r²SCAN+rVV10, with Löwdin's projections of the states", "program": "our DFT code", "known_error": "In our tests on 61 crystals, our DFT code and VASP agreed within 0.05 eV on a centre and 1 point on a share nine times in ten, but another choice of orbitals often changes a share by 10 to 60% of itself, and typically moves a centre by 0.1 eV, or by 0.3 for an early metal's d and 0.7 for a metal's p."}, "notes": ["Our DFT code projects the states on free atoms' orbitals, made orthogonal by Löwdin's method, and our own script averages over energy, so counts and shares are approximate.", "A shell's centre is the mean energy of the middle 80% of its filled states, over all its element's atoms, and its marks are the means around their 10% and 90% points. Its count includes its share of the bonds, so a formally empty shell has one too.", "Energies are from the valence-band top, and states are counted down to −12 eV. A shell may have gaps between its marks, so its centre is a mean and needn't be a level. Weight in a distant band can pull a mark far out, and the centre too.", "The shares of the highest filled and the lowest empty state are means over any states that are degenerate with them. Those within 0.3 eV can differ, since a flatter band nearby can outweigh that state.", "The d shell of Eu is wide enough to take in part of the neighbours' states, so its weight in the filled states can be too high.", "These states are calculated without spin–orbit coupling, which would split Eu 4f.", "The remaining notes are on the crystal's structure and ground state.", "r²SCAN can make the volume of a compound of divalent Eu 5% too small.", "r²SCAN puts europium's filled 4f states too high, so the real gap may be much wider than r²SCAN's.", "r²SCAN+rVV10 can choose the wrong magnetic order, or give one to a crystal that really has none."], "caution": "Some of these results are doubtful; see the notes after them.", "structure": {"cell": {"a": 5.741, "b": 7.611, "c": 8.21, "alpha": 108.58, "beta": 109.41, "gamma": 94.49}, "sites": [["Eu", "1a", 0, 0, 0], ["Eu", "1a", 0.3605, 0.6058, 0.8332], ["H", "1a", 0.0382, 0.1703, 0.6465], ["H", "1a", 0.2023, 0.8248, 0.435], ["H", "1a", 0.3306, 0.4352, 0.1917], ["H", "1a", 0.4243, 0.2848, 0.4238], ["H", "1a", 0.6059, 0.9788, 0.4863], ["H", "1a", 0.6954, 0.3235, 0.9261], ["H", "1a", 0.7722, 0.6213, 0.3487], ["H", "1a", 0.9392, 0.3194, 0.4101], ["P", "1a", 0.0179, 0.5706, 0.1201], ["P", "1a", 0.3559, 0.0397, 0.7256], ["P", "1a", 0.6751, 0.0482, 0.2674], ["P", "1a", 0.6895, 0.5555, 0.5661], ["O", "1a", 0.0247, 0.6554, 0.3161], ["O", "1a", 0.1357, 0.7071, 0.0574], ["O", "1a", 0.1549, 0.3936, 0.1015], ["O", "1a", 0.2143, 0.2137, 0.7358], ["O", "1a", 0.2279, 0.8994, 0.7787], ["O", "1a", 0.338, 0.9507, 0.5208], ["O", "1a", 0.4385, 0.1279, 0.2402], ["O", "1a", 0.4517, 0.4056, 0.5301], ["O", "1a", 0.6177, 0.5894, 0.3758], ["O", "1a", 0.6298, 0.1308, 0.8481], ["O", "1a", 0.6718, 0.8787, 0.1099], ["O", "1a", 0.6916, 0.7252, 0.7232], ["O", "1a", 0.7398, 0.474, 0.9839], ["O", "1a", 0.7551, 0.0146, 0.4588], ["O", "1a", 0.9107, 0.1993, 0.3026], ["O", "1a", 0.9249, 0.4737, 0.5961]], "relaxed_in": "r²SCAN+rVV10", "starting_structure": "a guess, made by putting other elements into another crystal's structure, and relaxing or resizing it with learned potentials"}, "values": {"filled_shells": {"Eu 5d": {"electrons_per_atom": 0.7, "centre_eV": -8.06, "lower_mark_eV": -10.4, "upper_mark_eV": -5.6}, "Eu 4f": {"electrons_per_atom": 7.0, "centre_eV": -0.07, "lower_mark_eV": -0.1, "upper_mark_eV": 0.0}, "H 1s": {"electrons_per_atom": 0.1, "centre_eV": -9.55, "lower_mark_eV": -11.3, "upper_mark_eV": -7.1}, "P 3p": {"electrons_per_atom": 0.8, "centre_eV": -9.64, "lower_mark_eV": -10.9, "upper_mark_eV": -7.3}, "O 2p": {"electrons_per_atom": 4.3, "centre_eV": -7.66, "lower_mark_eV": -10.3, "upper_mark_eV": -5.8}}, "shares_within_0.3_eV_of_the_valence_band_top_percent": {"Eu 4f": 99}, "shares_within_0.3_eV_of_the_conduction_band_bottom_percent": {"H 1s": 17, "Eu 5d": 4, "O 2p": 3, "P 3p": 1, "the rest": 75}, "shares_of_the_highest_filled_state_percent": {"Eu 4f": 98, "O 2p": 1}, "shares_of_the_lowest_empty_state_percent": {"H 1s": 16, "Eu 5d": 3, "O 2p": 2, "Eu 4f": 1, "the rest": 78}, "other_spins_edge_below_the_valence_band_top_eV": 5.48, "other_spins_edge_above_the_conduction_band_bottom_eV": 0.14, "top_and_bottom_have_opposite_spins": false}, "ground_state": {"method": "r²SCAN+rVV10", "program": "our DFT code", "energy_above_hull_meV_per_atom": 11, "magnetic_order": "ferromagnetic", "kind_of_order_is_decided_in_this_method": false}, "notes_on_the_results": {"notes": ["What a shell has below the lowest energy that is counted, as in the 2s bands of N, O and F, is left out, so its count can be short. That limit may run through a band here, so the marks and centres of H 1s, P 3p and O 2p may depend on it.", "The rest of the states lies in shells that aren't named, such as most elements' outer s, or in no orbital, as between the atoms. At the conduction-band bottom it is so large that the named shells are a poor description. Most metals' empty p shells aren't projected on, so their neighbours' counts and shares take in part of that weight.", "The remaining notes are on the crystal's structure and ground state.", "Going by its formulas, the lowest mixture of competing phases holds more trivalent Eu than the crystal does. r²SCAN binds that ion too weakly, and so puts the crystal too low against that mixture.", "The magnetic order is undecided, since the lowest states are too close to rank with confidence.", "The gap depends on the order: in r²SCAN+rVV10 and on the same k-points, another state, with opposed spins and no net moment, has a gap that is 0.07 eV wider."]}, "run_times": {"this_property": ["Our DFT code, r²SCAN+rVV10 single point with density of states (30 atoms, 96 k-points, 704-point k-mesh for the density of states, spin-polarised): 6.2 min on 16 vCPUs (AMD EPYC)."]}}